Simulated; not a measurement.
{"title": "HF splitting its H–F bond, from starts over Ga and AsH, on GaAs(100)-(2×2), ending in As dimers with one H each", "sort": "an etchant's dissociation", "process": "chemical etching, by neutral molecules or atoms in a vacuum, with no ions, light or solvent", "equation": "*AsH + HF(g) → F (on 2 Ga) + *AsH–H", "notation": "A star marks an atom that is bound to the rest of the solid, a dot a dangling bond, and (g) one molecule or atom in the gas.", "surface": "GaAs(100)-(2×2), ending in As dimers with one H each.", "molecules": ["HF, hydrogen fluoride"], "series": [{"series": "A molecule parts over two of the surface's atoms (the proton's relay: none; the surface: GaAs(100)-(2×2), ending in As dimers with one H each; the atoms to which its halves are drawn: Ga and AsH)", "what_changes": "the etchant", "here": "HF"}, {"series": "A molecule parts over two of the surface's atoms (the etchant: HF; the surface: GaAs(100)-(2×2), ending in As dimers with one H each; the atoms to which its halves are drawn: Ga and AsH)", "what_changes": "the proton's relay", "here": "none"}, {"series": "A molecule parts over two of the surface's atoms (the etchant: HF; the proton's relay: none; the atoms to which its halves are drawn: a cation and AsH)", "what_changes": "the surface and its site", "here": "GaAs(100)-(2×2), ending in As dimers with one H each; Ga and AsH"}], "method": {"slab": "The slab was cut from the bulk crystal, with 9 atomic layers and a back of As dimers with one H each, which fills its bands. The lowest 4 layers and their H are held. For this record DFT relaxed all but the 36 held atoms of the slab's 80 (Ga₃₂As₄₀H₈), in a periodic cell of 11.30 by 11.30 Å at 90° (1.28 nm²) that is 27.5 Å high.", "dft": "Plane-wave PAW DFT, with a cutoff of 570 eV (around which the plane waves fade out), a 2×2 mesh of k-points shifted from Γ by 0.5 and 0.5 of a step, Gaussian smearing of 0.01 eV and a dipole correction. Each gas is one molecule in a box, at the same cutoff. Structures were converged on r²SCAN+rVV10's own forces, to 0.03 eV/Å unless a doubt says otherwise, by our optimiser, in which a learned potential only chooses the next point. Each energy is then a single point with a search for lower electronic states, magnetic ones included. The values in HSE06-D3(BJ), rev-vdW-DF2, RPBE and ωB97M-V are such single points on r²SCAN+rVV10's structures, and not those methods' own minima or saddles. RPBE has no dispersion term, so can put a state that dispersion binds, as it does a large adsorbed molecule, far too high.", "search": "Paths were searched with the potential PET-MAD (PET-MAD-S 1.6, learned from r²SCAN without spin), with D3(BJ) added. From 2 choices of reacting atoms it relaxed 96 poses with the bonds half made, tried to climb from 2 of them to saddles, and drove the bonds from 10 other starts, and found 12 paths, repeats included. The choices were of these sorts: over two bonded atoms; over two atoms that aren't bonded. 5 of the lowest paths were then tried in DFT. The record gives one that runs downhill from the gas if there is one, and otherwise the lowest, preferring those without side reactions. Each saddle has a negative curvature in DFT, and was followed down on both sides. A lower path, or another reaction altogether, may exist. Any barrier between the gas and the path's start wasn't searched for in DFT. Beside those counts, a second search from 22 new starts, with another learned potential, offered DFT two further paths.", "zero_point_terms": "They are harmonic, from the vibrations of 10 atoms at and around the reacting bonds, with all the others held.", "warnings": "The optimiser's points go through the program's interface for dynamics, which can warn of a trajectory's energy whenever the search jumps to an unrelated structure. A real change of electronic state at a given structure shows against its single point, and is then listed as a doubt."}, "known_errors": ["This sort of step hasn't been checked against measurements. Where 17 saddles from the same search were set against experiments, mostly for small molecules on silicon and metals, r²SCAN+rVV10's energy from the gas was off by 0.38 eV on average (70% of their mean size), and too low in 16.", "In a random 44 steps with a whole barrier, a harder search from another seed moved that by a mean 0.04 eV (3%), and lowered no highest saddle by over 0.05 eV, but in two it found only a barrier 0.3 or 0.5 eV (5 or 48%) higher. Of eight with a partial or stray path, it lowered one by 1.05 eV (75% of those barriers' mean). Of 11 with no barrier, it gave a saddle in one. ", "Energies are electronic ones, extrapolated to no smearing, with no zero-point, thermal or entropy terms and no spin–orbit coupling. They hold for this slab and coverage, and the slab's size wasn't varied for this case."], "reacting_bonds": {"mechanism_searched": "The molecule's F is drawn towards Ga, but may end elsewhere. Its H goes to AsH.", "site_and_mechanism": "over two bonded atoms", "bonds_to_form": ["As69–H82"], "bonds_to_break": ["F81–H82"], "pairs_that_the_search_drew_together": ["Ga57–F81"]}, "outcome": "One saddle was found on the path.", "values": [{"quantity": "barrier", "definition": "The energy of the saddle less that of the path's start.", "eV": {"r²SCAN+rVV10": 0.87, "HSE06-D3(BJ)": 1.05, "rev-vdW-DF2": 0.86, "RPBE": 0.98, "ωB97M-V": 1.01}, "agreement": "The slab's 4 methods with dispersion span 0.19 eV, or 22% of r²SCAN+rVV10's value.", "zero_point_term_to_add_eV": {"r²SCAN+rVV10": -0.1}}, {"quantity": "saddle's energy from the gas", "definition": "The energy of the saddle less that of the reactants apart. It's negative where the saddle lies below the gas's level.", "eV": {"r²SCAN+rVV10": 0.55, "HSE06-D3(BJ)": 0.77, "rev-vdW-DF2": 0.6, "RPBE": 0.92, "ωB97M-V": 0.72}, "agreement": "The slab's 4 methods with dispersion agree on the sign, and span 0.22 eV, or 40% of r²SCAN+rVV10's value. RPBE, without dispersion, has the same sign as r²SCAN+rVV10.", "zero_point_term_to_add_eV": {"r²SCAN+rVV10": -0.05}}, {"quantity": "reverse barrier", "definition": "The energy of the saddle less that of the path's end.", "eV": {"r²SCAN+rVV10": 0.8, "HSE06-D3(BJ)": 0.69, "rev-vdW-DF2": 0.88, "RPBE": 1.01, "ωB97M-V": 0.95}, "agreement": "The slab's 4 methods with dispersion span 0.26 eV, or 32% of r²SCAN+rVV10's value.", "zero_point_term_to_add_eV": {"r²SCAN+rVV10": -0.03}}, {"quantity": "adsorption energy", "definition": "The energy of the path's start less that of the reactants apart. It's negative where the gas binds, before it reacts. Only places near the reacting sites were searched.", "eV": {"r²SCAN+rVV10": -0.32, "HSE06-D3(BJ)": -0.28, "rev-vdW-DF2": -0.26, "RPBE": -0.06, "ωB97M-V": -0.29}, "agreement": "The slab's 4 methods with dispersion agree on the sign, and span 0.06 eV, or 19% of r²SCAN+rVV10's value. RPBE, without dispersion, has the same sign as r²SCAN+rVV10.", "zero_point_term_to_add_eV": {"r²SCAN+rVV10": 0.04}}, {"quantity": "reaction energy", "definition": "The energy of the path's end less that of the reactants apart. It's negative where the step releases energy. The product is the minimum in which this path ends, and may not be the lowest.", "eV": {"r²SCAN+rVV10": -0.25, "HSE06-D3(BJ)": 0.08, "rev-vdW-DF2": -0.27, "RPBE": -0.09, "ωB97M-V": -0.23}, "agreement": "The slab's 4 methods with dispersion disagree on the sign, and span 0.35 eV, or 140% of r²SCAN+rVV10's value. RPBE, without dispersion, has the same sign as r²SCAN+rVV10.", "zero_point_term_to_add_eV": {"r²SCAN+rVV10": -0.02}}], "rate_constants": {"about": "log₁₀ of rates in s⁻¹ over one saddle at one site, by harmonic transition-state theory. Each takes its method's energies, and r²SCAN+rVV10's quantum vibrations of the atoms that the zero-point terms cover, with those under 50 cm⁻¹ raised to that. The spread is that of the methods with dispersion. It isn't the whole error, since tunnelling, other paths, anharmonic motion and the other atoms' entropy are left out. None is given where a barrier is too low for the theory, or from a molecule that the method binds by under 3kT. They haven't been checked against measurements, and aren't rates of growth or etching.", "tables": [{"of": "From the gas over the saddle. It's for a free site and an ideal gas at 1 Torr, and holds while adsorbed molecules mostly desorb again. None is given where they would mostly fill the site.", "rates": [{"celsius": 25, "log10_per_second": {"r²SCAN+rVV10": -5.4, "HSE06-D3(BJ)": -9.0, "rev-vdW-DF2": -6.2, "RPBE": -11.5, "ωB97M-V": -8.2}, "spread_in_decades": 3.6}, {"celsius": 250, "log10_per_second": {"r²SCAN+rVV10": -1.9, "HSE06-D3(BJ)": -4.0, "rev-vdW-DF2": -2.3, "RPBE": -5.4, "ωB97M-V": -3.5}, "spread_in_decades": 2.1}, {"celsius": 600, "log10_per_second": {"r²SCAN+rVV10": 0.1, "HSE06-D3(BJ)": -1.2, "rev-vdW-DF2": -0.2, "RPBE": -2.0, "ωB97M-V": -0.9}, "spread_in_decades": 1.3}]}, {"of": "From the path's start over the saddle. The molecule can desorb instead, so this doesn't rank gases by how readily they react.", "rates": [{"celsius": 25, "log10_per_second": {"r²SCAN+rVV10": -1.4, "HSE06-D3(BJ)": -4.4, "rev-vdW-DF2": -1.1, "RPBE": null, "ωB97M-V": -3.6}, "spread_in_decades": 3.3}, {"celsius": 250, "log10_per_second": {"r²SCAN+rVV10": 4.1, "HSE06-D3(BJ)": 2.4, "rev-vdW-DF2": 4.3, "RPBE": null, "ωB97M-V": 2.8}, "spread_in_decades": 1.9}, {"celsius": 600, "log10_per_second": {"r²SCAN+rVV10": 7.0, "HSE06-D3(BJ)": 6.0, "rev-vdW-DF2": null, "RPBE": null, "ωB97M-V": 6.3}}]}, {"of": "Backwards from the path's end over the saddle.", "rates": [{"celsius": 25, "log10_per_second": {"r²SCAN+rVV10": -1.2, "HSE06-D3(BJ)": 0.7, "rev-vdW-DF2": -2.5, "RPBE": -4.7, "ωB97M-V": -3.7}, "spread_in_decades": 4.4}, {"celsius": 250, "log10_per_second": {"r²SCAN+rVV10": 4.3, "HSE06-D3(BJ)": 5.4, "rev-vdW-DF2": 3.6, "RPBE": 2.3, "ωB97M-V": 2.9}, "spread_in_decades": 2.5}, {"celsius": 600, "log10_per_second": {"r²SCAN+rVV10": 7.2, "HSE06-D3(BJ)": 7.9, "rev-vdW-DF2": 6.8, "RPBE": 6.1, "ωB97M-V": 6.4}, "spread_in_decades": 1.5}]}]}, "notes": ["A separate search over sites and conformers found no product of this equation alone that lies more than 0.05 eV below this path's."], "states": {"about": "All of these are r²SCAN+rVV10's, unless a key names another method. An atom's number is its place in the cell, and a bonded neighbour is any atom within about 1.3 times the sum of the covalent radii, which at a saddle can be a mere contact. Energies count from the surface before the step, with any arriving gas far away. An imaginary wavenumber is from DFT's curvature along a direction that the optimiser's model gave, so its size is a lower limit. Stiff vibrations are the harmonic ones above 1300 cm⁻¹, of the atoms around the reacting bonds alone. Bader's charges are left out where their basins were doubtful, and on a slab with covalent bonds between like atoms, where their signs can mislead. Löwdin's are on another scale, and are too positive by the electrons that their orbitals miss, as their mean shows. A slab's gap and edges are those of the whole thin slab at its k-points, surface states and underside included, so they aren't the material's own. Those points omit Γ, so they can overstate even the slab's gap, and serve only to compare states. Where a molecule has no bound empty level, its LUMO is a state of its box. The dipole is the whole cell's, and is positive where its positive end is on top.", "in_order": [{"state": "the surface before the step", "is": "a minimum", "stiff_vibrations_per_cm": [2185], "bonded_neighbours_Å": {"Ga57": "As54 2.43, As70 2.46, As49 2.50, As69 2.51", "As69": "H79 1.51, As66 2.49, Ga57 2.51, Ga64 2.51"}, "loewdin_charges_e": {"Ga57": 0.07, "As69": 0.15, "mean of all atoms": 0.03}, "gap_eV": {"r²SCAN+rVV10": 1.52, "HSE06-D3(BJ)": 1.95}, "band_edges_from_the_vacuum_eV": {"r²SCAN+rVV10": {"highest_filled": -5.05, "lowest_empty": -3.53}, "HSE06-D3(BJ)": {"highest_filled": -5.25, "lowest_empty": -3.29}}, "dipole_e_Å": 0.02}, {"state": "the arriving gas", "is": "a molecule of HF", "lengths_Å": {"F81–H82": 0.92}, "stiff_vibrations_per_cm": [4095], "bonded_neighbours_Å": {"F81": "H82 0.92", "H82": "F81 0.92"}, "loewdin_charges_e": {"F81": -0.46, "H82": 0.53, "mean of all atoms": 0.04}, "homo_lumo_gap_eV": {"r²SCAN+rVV10": 9.73, "HSE06-D3(BJ)": 10.74}}, {"state": "the path's start", "is": "a minimum", "energy_eV": -0.32, "lengths_Å": {"As69–H82": 3.79, "F81–H82": 0.94, "Ga57–F81": 3.37}, "stiff_vibrations_per_cm": [2187, 3693], "bonded_neighbours_Å": {"Ga57": "As54 2.43, As70 2.46, As49 2.49, As69 2.51", "As69": "H79 1.51, As66 2.49, Ga57 2.51, Ga64 2.51", "F81": "H82 0.94", "H82": "F81 0.94"}, "loewdin_charges_e": {"Ga57": 0.07, "As69": 0.15, "F81": -0.45, "H82": 0.47, "mean of all atoms": 0.03}, "gap_eV": {"r²SCAN+rVV10": 1.52, "HSE06-D3(BJ)": 1.95}, "dipole_e_Å": -0.02}, {"state": "the saddle", "is": "a saddle", "energy_eV": 0.55, "lengths_Å": {"As69–H82": 1.74, "F81–H82": 1.15, "Ga57–F81": 2.03}, "angles_deg": {"F81–H82–As69": 156}, "imaginary_wavenumber_per_cm": 291, "stiff_vibrations_per_cm": [2205], "bonded_neighbours_Å": {"Ga57": "F81 2.03, As70 2.43, As49 2.44, As54 2.48", "As69": "H79 1.51, H82 1.74, As66 2.44, Ga64 2.54", "F81": "H82 1.15, Ga57 2.03", "H82": "F81 1.15, As69 1.74"}, "loewdin_charges_e": {"Ga57": 0.34, "As69": 0.06, "F81": -0.44, "H82": 0.27, "mean of all atoms": 0.03}, "gap_eV": {"r²SCAN+rVV10": 1.5, "HSE06-D3(BJ)": 1.93}, "dipole_e_Å": -0.03, "other_bonds_since_the_reactants": "Ga57–As69 parted"}, {"state": "the path's end", "is": "a minimum", "energy_eV": -0.25, "lengths_Å": {"As69–H82": 1.52, "F81–H82": 2.91, "Ga57–F81": 2.05}, "stiff_vibrations_per_cm": [2134, 2154], "bonded_neighbours_Å": {"Ga57": "F81 2.05, As54 2.41, As49 2.46, As70 2.51", "As69": "H82 1.52, H79 1.52, As66 2.46", "F81": "Ga64 2.03, Ga57 2.05", "H82": "As69 1.52"}, "loewdin_charges_e": {"Ga57": 0.37, "As69": 0.11, "F81": -0.47, "H82": 0.0, "mean of all atoms": 0.03}, "gap_eV": {"r²SCAN+rVV10": 1.52, "HSE06-D3(BJ)": 1.95}, "dipole_e_Å": -0.03, "other_bonds_since_the_reactants": "Ga64–F81 formed, and Ga57–As69 and Ga64–As69 parted"}]}, "structures": {"about": "Positions in Å of the reacting groups and the atoms that hold them, with the vacuum along +z. The minima and saddles are r²SCAN+rVV10's. The slab is periodic in its plane, so two bonded atoms may be printed a cell apart.", "the path's start": "As49 7.07 4.23 15.90; As54 4.23 7.06 15.47; Ga57 5.61 5.87 17.06; Ga64 2.59 2.86 17.07; As66 1.90 6.55 18.63; As69 3.65 4.83 18.22; As70 6.58 7.57 18.57; H79 3.99 4.48 19.65; F81 7.33 4.62 19.68; H82 7.05 5.51 19.74", "the saddle": "As49 7.19 4.22 15.78; As54 4.25 6.91 15.64; Ga57 6.01 5.92 17.06; Ga64 2.48 2.95 17.15; As66 1.54 6.78 18.68; As69 3.00 4.82 18.79; As70 6.64 7.67 18.64; H79 2.45 4.23 20.06; F81 5.81 4.57 18.56; H82 4.73 4.81 18.90", "the path's end": "As49 7.11 4.18 15.86; As54 4.13 7.03 15.55; Ga57 5.55 5.71 16.99; Ga64 2.76 2.94 16.98; As66 1.17 7.28 18.68; As69 2.55 5.67 19.93; As70 6.49 7.41 18.58; H79 2.41 6.47 21.21; F81 4.16 4.30 17.55; H82 3.89 6.32 19.62"}, "run_times": ["search for the step's paths with the learned potential PET-MAD and D3(BJ) (82 atoms): 1,774 s on 16 vCPUs (AMD EPYC).", "starts for a second search with the learned potential PET-MAD and D3(BJ) (82 atoms): 187 s on 8 vCPUs (AMD EPYC).", "searches for saddles and their ends with a learned potential, and not DFT (82 atoms): 23 s on one shared H100.", "single points on a second search's paths with the learned potential PET-MAD and D3(BJ) (82 atoms): 49 s on 4 vCPUs (AMD EPYC).", "r²SCAN+rVV10 relaxation, with the learned potential PET-MAD choosing the steps, 7 runs (80 to 82 atoms): 89 to 659 s each on 16 vCPUs (AMD EPYC, Intel Xeon, Intel Xeon 6975P-C).", "r²SCAN+rVV10 single point, with a search for lower electronic states, 10 runs (80 to 82 atoms): 163 to 427 s each on 16 vCPUs (AMD EPYC, Intel Xeon).", "r²SCAN+rVV10 relaxation of a molecule in the DFT code, with the learned potential PET-MAD choosing the steps (2 atoms): 11 s on 8 vCPUs (AMD EPYC).", "r²SCAN+rVV10 single point of a molecule in the DFT code, with a search for lower electronic states (2 atoms): 17 s on 8 vCPUs (AMD EPYC).", "r²SCAN+rVV10 search for saddles and their ends in the DFT code, with the learned potential PET-MAD choosing the steps (82 atoms): 2,969 s on 16 vCPUs (Intel Xeon).", "search for the lowest product with the learned potential PET-MAD and D3(BJ) (82 atoms): 187 s on 16 vCPUs (Intel Xeon).", "rev-vdW-DF2 single point of a molecule in the DFT code, with a search for lower electronic states (2 atoms): 9 s on 8 vCPUs (AMD EPYC).", "RPBE single point of a molecule in the DFT code, with a search for lower electronic states (2 atoms): 6 s on 8 vCPUs (AMD EPYC).", "HSE06-D3(BJ) single point of a molecule in the DFT code, with a search for lower electronic states (2 atoms): 12 s on 8 vCPUs (AMD EPYC).", "ωB97M-V single point of a molecule in the DFT code, with a search for lower electronic states (2 atoms): 30 s on 8 vCPUs (AMD EPYC).", "rev-vdW-DF2 single point, with a search for lower electronic states (80 atoms): 230 s on 16 vCPUs (Intel Xeon).", "RPBE single point, with a search for lower electronic states (80 atoms): 177 s on 16 vCPUs (Intel Xeon).", "HSE06-D3(BJ) single point, with a search for lower electronic states (80 atoms): 1,298 s on 16 vCPUs (Intel Xeon).", "a run of the DFT code that needed more memory, 2 runs (80 to 82 atoms): 1,338 to 1,353 s each on 16 vCPUs (AMD EPYC, Intel Xeon).", "ωB97M-V single point, with a search for lower electronic states (80 atoms): 2,052 s on 32 vCPUs (AMD EPYC).", "rev-vdW-DF2 single points on 3 structures in the DFT code, with a search for lower electronic states (82 atoms): 325 s on 16 vCPUs (AMD EPYC 9R45).", "RPBE single points on 3 structures in the DFT code, with a search for lower electronic states (82 atoms): 1,014 s on 16 vCPUs (Intel Xeon).", "HSE06-D3(BJ) single points on 3 structures in the DFT code, with a search for lower electronic states (82 atoms): 4,071 s on 16 vCPUs (AMD EPYC).", "ωB97M-V single points on 3 structures in the DFT code, with a search for lower electronic states (82 atoms): 14,550 s on 32 vCPUs (Intel Xeon).", "r²SCAN+rVV10 force constants by finite differences in the DFT code, 4 runs (80 to 82 atoms): 1,037 to 3,530 s each on 16 vCPUs (Intel Xeon, Intel Xeon 6975P-C).", "r²SCAN+rVV10 force constants by finite differences in the DFT code (2 atoms): 25 s on 8 vCPUs (AMD EPYC)."]}